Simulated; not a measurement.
{"material": "amorphous Al₀.₉Ga₀.₁O₁.₅ on 4H-SiC", "family": "amorphous insulators on GaN and silicon carbide", "design": {"channel": "4H-SiC", "host": "Al", "guest": "Ga", "share": 0.1, "nitrogen": 0}, "what": "one periodic stack of amorphous Al₀.₉Ga₀.₁O₁.₅ and 4H-SiC(0001), with two interfaces", "formula": "Al41Ga5C120H24O81Si120", "method": "Quenched from the melt with the learned potential PET-MAD, and partly relaxed in r²SCAN with the channel's inner planes held. The barriers use this stack's line-up, HSE06 edges for the channel, and dielectric-dependent PBE0 edges for the vibrating glass. The channel is two mirrored halves, whose backs are capped with hydrogen and face each other across a gap.", "check_against_measurements": {"summary": "Barriers for holes were compared with 18 photoemission values from three groups, mostly of simple oxides on GaN. A change of insulator within one group's values was 0.63 eV off, against 1.03 eV for predicting no change, but among the metal oxides alone it was hardly better than predicting no change. Barriers for electrons failed the same check (1.6 eV off, no better than no change), and oxynitrides, the interface's own dipole and the other properties are unchecked.", "properties": {"barrier for holes": {"bar": "missed, with an error in a change of 0.63 eV, where 0.5 was allowed and predicting no change gives 1.03", "least_change_taken_as_resolved": "0.65 eV"}}, "failed": {"barrier for electrons": "an error in a change of 1.63 eV, against a bar of 0.50 and 1.60 for predicting no change"}}, "caveats": ["The hybrid's gaps of these glasses can miss those of real films by about 2 eV either way. Silica's is 9.9 eV against a measured 8.9 (Afanas'ev and Stesmans, 2000), and MgO's barriers on GaN are 2.3 eV for holes and 0.1 for electrons, against a measured 1.2 and 2.8 (Supardan and colleagues, 2019)."], "caution": "Some of these results are doubtful; see the notes after them.", "against_photoemission": "This very pair wasn't compared. In the check's Al₂O₃ on 4H-SiC, the insulator's conduction edge over the channel's valence edge is 0.82 eV below one group's measured value, and the barrier for holes is 0.71 eV above one group's measured value. This design may miss by another amount.", "quench_ps": 13.8, "barriers_ev": {"electrons": 0.661, "holes": 3.001}, "r2scan_gap_at_one_k_point_ev": 2.138, "largest_force_left_ev_angstrom": 0.093, "structure_from_learned_potential": {"lattice_angstrom": [[9.228, 5.328, 0.0], [-9.228, 5.328, 0.0], [0.0, 0.0, 44.262]], "sites_fractional": [["Si", 0.001, 0.5034, 0.6184], ["Si", 0.1655, 0.8334, 0.6187], ["Si", 0.0026, 0.0027, 0.6175], ["Si", 0.1706, 0.3342, 0.6187], ["Si", 0.3311, 0.6668, 0.6176], ["Si", 0.3338, 0.1711, 0.6175], ["Si", 0.5001, 0.5003, 0.6179], ["Si", 0.6681, 0.8317, 0.6208], ["Si", 0.4976, 0.9995, 0.6192], ["Si", 0.6623, 0.3278, 0.6203], ["Si", 0.8358, 0.6696, 0.618], ["Si", 0.8386, 0.173, 0.621], ["C", 0.1661, 0.6681, 0.604], ["C", 0.3322, 0.0014, 0.6047], ["C", 0.1671, 0.168, 0.6038], ["C", 0.3335, 0.5009, 0.6042], ["C", 0.5025, 0.8341, 0.6059], ["C", 0.5017, 0.335, 0.6041], ["C", 0.6677, 0.6682, 0.6051], ["C", 0.8324, 0.0016, 0.6065], ["C", 0.6686, 0.1653, 0.6058], ["C", 0.8306, 0.4984, 0.6057], ["C", 0.0014, 0.8357, 0.604], ["C", 0.0033, 0.3362, 0.6054], ["Si", 0.1664, 0.6667, 0.5618], ["Si", 0.333, 0.0002, 0.5621], ["Si", 0.1668, 0.1668, 0.5616], ["Si", 0.3329, 0.4998, 0.5619], ["Si", 0.5012, 0.8338, 0.5625], ["Si", 0.5008, 0.3337, 0.5619], ["Si", 0.6668, 0.6671, 0.5622], ["Si", 0.8322, 0.0001, 0.5627], ["Si", 0.6673, 0.1664, 0.5627], ["Si", 0.8322, 0.4993, 0.5625], ["Si", 0.0006, 0.8339, 0.5618], ["Si", 0.0005, 0.3338, 0.5624], ["C", 0.1667, 0.5, 0.5481], ["C", 0.3333, 0.8333, 0.5481], ["C", 0.1667, 1.0, 0.5481], ["C", 0.3333, 0.3333, 0.5481], ["C", 0.5, 0.6667, 0.5481], ["C", 0.5, 0.1667, 0.5481], ["C", 0.6667, 0.5, 0.5481], ["C", 0.8333, 0.8333, 0.5481], ["C", 0.6667, 1.0, 0.5481], ["C", 0.8333, 0.3333, 0.5481], ["C", 0.0, 0.6667, 0.5481], ["C", 0.0, 0.1667, 0.5481], ["Si", 0.1667, 0.5, 0.5054], ["Si", 0.3333, 0.8333, 0.5054], ["Si", 0.1667, 1.0, 0.5054], ["Si", 0.3333, 0.3333, 0.5054], ["Si", 0.5, 0.6667, 0.5054], ["Si", 0.5, 0.1667, 0.5054], ["Si", 0.6667, 0.5, 0.5054], ["Si", 0.8333, 0.8333, 0.5054], ["Si", 0.6667, 1.0, 0.5054], ["Si", 0.8333, 0.3333, 0.5054], ["Si", 0.0, 0.6667, 0.5054], ["Si", 0.0, 0.1667, 0.5054], ["C", 0.1667, 0.6667, 0.4911], ["C", 0.3333, 0.0, 0.4911], ["C", 0.1667, 0.1667, 0.4911], ["C", 0.3333, 0.5, 0.4911], ["C", 0.5, 0.8333, 0.4911], ["C", 0.5, 0.3333, 0.4911], ["C", 0.6667, 0.6667, 0.4911], ["C", 0.8333, 0.0, 0.4911], ["C", 0.6667, 0.1667, 0.4911], ["C", 0.8333, 0.5, 0.4911], ["C", 0.0, 0.8333, 0.4911], ["C", 0.0, 0.3333, 0.4911], ["Si", 0.1667, 0.6667, 0.4485], ["Si", 0.3333, 0.0, 0.4485], ["Si", 0.1667, 0.1667, 0.4485], ["Si", 0.3333, 0.5, 0.4485], ["Si", 0.5, 0.8333, 0.4485], ["Si", 0.5, 0.3333, 0.4485], ["Si", 0.6667, 0.6667, 0.4485], ["Si", 0.8333, 0.0, 0.4485], ["Si", 0.6667, 0.1667, 0.4485], ["Si", 0.8333, 0.5, 0.4485], ["Si", 0.0, 0.8333, 0.4485], ["Si", 0.0, 0.3333, 0.4485], ["C", 1.0, 0.5, 0.4344], ["C", 0.1667, 0.8333, 0.4344], ["C", 0.0, 0.0, 0.4344], ["C", 0.1667, 0.3333, 0.4344], ["C", 0.3333, 0.6667, 0.4344], ["C", 0.3333, 0.1667, 0.4344], ["C", 0.5, 0.5, 0.4344], ["C", 0.6667, 0.8333, 0.4344], ["C", 0.5, 1.0, 0.4344], ["C", 0.6667, 0.3333, 0.4344], ["C", 0.8333, 0.6667, 0.4344], ["C", 0.8333, 0.1667, 0.4344], ["Si", 1.0, 0.5, 0.3916], ["Si", 0.1667, 0.8333, 0.3916], ["Si", 0.0, 0.0, 0.3916], ["Si", 0.1667, 0.3333, 0.3916], ["Si", 0.3333, 0.6667, 0.3916], ["Si", 0.3333, 0.1667, 0.3916], ["Si", 0.5, 0.5, 0.3916], ["Si", 0.6667, 0.8333, 0.3916], ["Si", 0.5, 1.0, 0.3916], ["Si", 0.6667, 0.3333, 0.3916], ["Si", 0.8333, 0.6667, 0.3916], ["Si", 0.8333, 0.1667, 0.3916], ["C", 0.1667, 0.6667, 0.3773], ["C", 0.3333, 0.0, 0.3773], ["C", 0.1667, 0.1667, 0.3773], ["C", 0.3333, 0.5, 0.3773], ["C", 0.5, 0.8333, 0.3773], ["C", 0.5, 0.3333, 0.3773], ["C", 0.6667, 0.6667, 0.3773], ["C", 0.8333, 0.0, 0.3773], ["C", 0.6667, 0.1667, 0.3773], ["C", 0.8333, 0.5, 0.3773], ["C", 0.0, 0.8333, 0.3773], ["C", 0.0, 0.3333, 0.3773], ["H", 0.1667, 0.6667, 0.3532], ["H", 0.3333, 0.0, 0.3532], ["H", 0.1667, 0.1667, 0.3532], ["H", 0.3333, 0.5, 0.3532], ["H", 0.5, 0.8333, 0.3532], ["H", 0.5, 0.3333, 0.3532], ["H", 0.6667, 0.6667, 0.3532], ["H", 0.8333, 0.0, 0.3532], ["H", 0.6667, 0.1667, 0.3532], ["H", 0.8333, 0.5, 0.3532], ["H", 0.0, 0.8333, 0.3532], ["H", 0.0, 0.3333, 0.3532], ["Si", 0.0012, 0.5043, 0.9992], ["Si", 0.1678, 0.8383, 0.9999], ["Si", 0.9964, 0.0027, 1.0], ["Si", 0.1649, 0.3326, 0.9993], ["Si", 0.3334, 0.6681, 0.9999], ["Si", 0.3348, 0.1691, 0.0007], ["Si", 0.4999, 0.5048, 0.9983], ["Si", 0.6665, 0.8349, 0.0012], ["Si", 0.4985, 0.0024, 0.0008], ["Si", 0.6726, 0.3362, 0.9976], ["Si", 0.8369, 0.6707, 0.9998], ["Si", 0.8272, 0.1631, 0.9994], ["C", 0.1674, 0.6695, 0.0136], ["C", 0.3333, 0.001, 0.0149], ["C", 0.1649, 0.1671, 0.0141], ["C", 0.331, 0.5003, 0.0137], ["C", 0.4992, 0.8344, 0.0142], ["C", 0.5045, 0.3385, 0.0126], ["C", 0.6689, 0.6686, 0.014], ["C", 0.8314, 0.0013, 0.015], ["C", 0.6651, 0.1675, 0.0141], ["C", 0.8355, 0.5038, 0.0135], ["C", 0.0014, 0.8377, 0.0139], ["C", 0.9963, 0.3333, 0.0128], ["Si", 0.1667, 0.6668, 0.0566], ["Si", 0.3332, 0.9999, 0.0571], ["Si", 0.1661, 0.1667, 0.0567], ["Si", 0.3328, 0.4998, 0.0565], ["Si", 0.4998, 0.8334, 0.057], ["Si", 0.5015, 0.3348, 0.0559], ["Si", 0.6671, 0.6666, 0.0567], ["Si", 0.8331, 0.0004, 0.0572], ["Si", 0.6664, 0.167, 0.0567], ["Si", 0.8335, 0.5005, 0.0564], ["Si", 0.0004, 0.8343, 0.0568], ["Si", 0.9991, 0.3333, 0.0562], ["C", 0.1667, 0.5, 0.071], ["C", 0.3333, 0.8333, 0.071], ["C", 0.1667, 1.0, 0.071], ["C", 0.3333, 0.3333, 0.071], ["C", 0.5, 0.6667, 0.071], ["C", 0.5, 0.1667, 0.071], ["C", 0.6667, 0.5, 0.071], ["C", 0.8333, 0.8333, 0.071], ["C", 0.6667, 1.0, 0.071], ["C", 0.8333, 0.3333, 0.071], ["C", 0.0, 0.6667, 0.071], ["C", 0.0, 0.1667, 0.071], ["Si", 0.1667, 0.5, 0.1138], ["Si", 0.3333, 0.8333, 0.1138], ["Si", 0.1667, 1.0, 0.1138], ["Si", 0.3333, 0.3333, 0.1138], ["Si", 0.5, 0.6667, 0.1138], ["Si", 0.5, 0.1667, 0.1138], ["Si", 0.6667, 0.5, 0.1138], ["Si", 0.8333, 0.8333, 0.1138], ["Si", 0.6667, 1.0, 0.1138], ["Si", 0.8333, 0.3333, 0.1138], ["Si", 0.0, 0.6667, 0.1138], ["Si", 0.0, 0.1667, 0.1138], ["C", 0.1667, 0.6667, 0.128], ["C", 0.3333, 0.0, 0.128], ["C", 0.1667, 0.1667, 0.128], ["C", 0.3333, 0.5, 0.128], ["C", 0.5, 0.8333, 0.128], ["C", 0.5, 0.3333, 0.128], ["C", 0.6667, 0.6667, 0.128], ["C", 0.8333, 0.0, 0.128], ["C", 0.6667, 0.1667, 0.128], ["C", 0.8333, 0.5, 0.128], ["C", 0.0, 0.8333, 0.128], ["C", 0.0, 0.3333, 0.128], ["Si", 0.1667, 0.6667, 0.1707], ["Si", 0.3333, 0.0, 0.1707], ["Si", 0.1667, 0.1667, 0.1707], ["Si", 0.3333, 0.5, 0.1707], ["Si", 0.5, 0.8333, 0.1707], ["Si", 0.5, 0.3333, 0.1707], ["Si", 0.6667, 0.6667, 0.1707], ["Si", 0.8333, 0.0, 0.1707], ["Si", 0.6667, 0.1667, 0.1707], ["Si", 0.8333, 0.5, 0.1707], ["Si", 0.0, 0.8333, 0.1707], ["Si", 0.0, 0.3333, 0.1707], ["C", 1.0, 0.5, 0.1848], ["C", 0.1667, 0.8333, 0.1848], ["C", 0.0, 0.0, 0.1848], ["C", 0.1667, 0.3333, 0.1848], ["C", 0.3333, 0.6667, 0.1848], ["C", 0.3333, 0.1667, 0.1848], ["C", 0.5, 0.5, 0.1848], ["C", 0.6667, 0.8333, 0.1848], ["C", 0.5, 1.0, 0.1848], ["C", 0.6667, 0.3333, 0.1848], ["C", 0.8333, 0.6667, 0.1848], ["C", 0.8333, 0.1667, 0.1848], ["Si", 1.0, 0.5, 0.2275], ["Si", 0.1667, 0.8333, 0.2275], ["Si", 0.0, 0.0, 0.2275], ["Si", 0.1667, 0.3333, 0.2275], ["Si", 0.3333, 0.6667, 0.2275], ["Si", 0.3333, 0.1667, 0.2275], ["Si", 0.5, 0.5, 0.2275], ["Si", 0.6667, 0.8333, 0.2275], ["Si", 0.5, 1.0, 0.2275], ["Si", 0.6667, 0.3333, 0.2275], ["Si", 0.8333, 0.6667, 0.2275], ["Si", 0.8333, 0.1667, 0.2275], ["C", 0.1667, 0.6667, 0.2418], ["C", 0.3333, 0.0, 0.2418], ["C", 0.1667, 0.1667, 0.2418], ["C", 0.3333, 0.5, 0.2418], ["C", 0.5, 0.8333, 0.2418], ["C", 0.5, 0.3333, 0.2418], ["C", 0.6667, 0.6667, 0.2418], ["C", 0.8333, 0.0, 0.2418], ["C", 0.6667, 0.1667, 0.2418], ["C", 0.8333, 0.5, 0.2418], ["C", 0.0, 0.8333, 0.2418], ["C", 0.0, 0.3333, 0.2418], ["H", 0.1667, 0.6667, 0.266], ["H", 0.3333, 0.0, 0.266], ["H", 0.1667, 0.1667, 0.266], ["H", 0.3333, 0.5, 0.266], ["H", 0.5, 0.8333, 0.266], ["H", 0.5, 0.3333, 0.266], ["H", 0.6667, 0.6667, 0.266], ["H", 0.8333, 0.0, 0.266], ["H", 0.6667, 0.1667, 0.266], ["H", 0.8333, 0.5, 0.266], ["H", 0.0, 0.8333, 0.266], ["H", 0.0, 0.3333, 0.266], ["O", 0.1774, 0.7149, 0.9179], ["O", 0.4077, 0.5206, 0.7044], ["O", 0.4309, 0.8053, 0.7018], ["O", 0.3302, 0.6746, 0.6543], ["Al", 0.3573, 0.352, 0.6795], ["O", 0.4571, 0.3402, 0.9124], ["O", 0.3737, 0.4274, 0.8541], ["O", 0.6796, 0.7953, 0.8112], ["Al", 0.6871, 0.88, 0.7755], ["O", 0.4735, 0.998, 0.6559], ["O", 0.3585, 0.6071, 0.9092], ["O", 0.3452, 0.8487, 0.8614], ["O", 0.6669, 0.8328, 0.9636], ["O", 0.3976, 0.093, 0.7586], ["Al", 0.3294, 0.1806, 0.9277], ["Al", 0.4928, 0.5424, 0.7404], ["Al", 0.6722, 0.3938, 0.7201], ["Al", 0.4733, 0.1538, 0.6744], ["Al", 0.1038, 0.6397, 0.7427], ["Al", 0.0217, 0.0024, 0.89], ["Al", 0.31, 0.1284, 0.7251], ["O", 0.9611, 0.8356, 0.9144], ["Al", 0.9684, 0.6531, 0.6821], ["O", 0.3394, 0.0142, 0.6995], ["Al", 0.0345, 0.177, 0.6812], ["O", 0.3839, 0.5703, 0.7993], ["O", 0.8579, 0.878, 0.8631], ["O", 0.7987, 0.3654, 0.8514], ["Ga", 0.5272, 0.6188, 0.8272], ["O", 0.6043, 0.1816, 0.8045], ["Al", 0.8634, 0.86, 0.6784], ["O", 0.3349, 0.3856, 0.7554], ["O", 0.3008, 0.1891, 0.8075], ["Al", 0.9152, 0.3638, 0.6824], ["O", 0.7398, 0.2089, 0.9108], ["Al", 0.7624, 0.2079, 0.8251], ["O", 0.4975, 0.5298, 0.9625], ["O", 0.9684, 0.0008, 0.9627], ["O", 0.6629, 0.545, 0.7372], ["Al", 0.2028, 0.5219, 0.7944], ["O", 0.5416, 0.7191, 0.752], ["O", 0.9918, 0.0367, 0.8107], ["Al", 0.2302, 0.934, 0.7704], ["O", 0.5854, 0.9691, 0.7605], ["O", 0.3349, 0.1596, 0.9653], ["Al", 0.8477, 0.3734, 0.9358], ["O", 0.3421, 0.6778, 0.962], ["O", 0.2109, 0.2264, 0.7067], ["O", 0.1409, 0.9988, 0.7452], ["O", 0.534, 0.4442, 0.8072], ["O", 0.8705, 0.2007, 0.6585], ["O", 0.9303, 0.3313, 0.8066], ["Al", 0.1465, 0.042, 0.8282], ["Al", 0.9911, 0.467, 0.8382], ["O", 0.6725, 0.5461, 0.8694], ["Al", 0.3496, 0.0165, 0.8744], ["O", 0.9641, 0.6574, 0.7576], ["O", 0.6697, 0.7297, 0.9174], ["O", 0.8578, 0.6936, 0.9623], ["Al", 0.6488, 0.0574, 0.9364], ["Al", 0.4873, 0.3825, 0.8761], ["O", 0.0485, 0.3678, 0.8631], ["O", 0.1544, 0.1372, 0.9169], ["O", 0.1302, 0.6899, 0.7039], ["O", 0.4946, 0.9992, 0.9629], ["Al", 0.3442, 0.3718, 0.7959], ["Ga", 0.4944, 0.2573, 0.8191], ["O", 0.1711, 0.8399, 0.9625], ["O", 0.1726, 0.8959, 0.8079], ["Al", 0.8182, 0.9623, 0.8319], ["O", 0.2657, 0.7918, 0.7582], ["Al", 0.7051, 0.7285, 0.8797], ["O", 0.8117, 0.1455, 0.9619], ["Al", 0.8268, 0.8283, 0.9425], ["Al", 0.4299, 0.7667, 0.8849], ["O", 0.1197, 0.1445, 0.8593], ["Al", 0.8878, 0.2166, 0.8875], ["Al", 0.182, 0.3258, 0.8524], ["O", 0.7954, 0.1051, 0.853], ["O", 0.9048, 0.7605, 0.7054], ["Al", 0.1573, 0.346, 0.7348], ["O", 0.0307, 0.1898, 0.7566], ["O", 0.9065, 0.0768, 0.9071], ["O", 0.1533, 0.3211, 0.9626], ["O", 0.7032, 0.335, 0.9618], ["O", 0.5497, 0.7281, 0.8628], ["O", 0.6408, 0.2949, 0.6566], ["O", 0.5079, 0.8955, 0.9151], ["Al", 0.9804, 0.1922, 0.795], ["O", 0.1517, 0.5024, 0.755], ["O", 0.1565, 0.8174, 0.6555], ["Al", 0.3307, 0.8787, 0.9374], ["O", 0.0094, 0.3546, 0.9202], ["O", 0.181, 0.3182, 0.6558], ["O", 0.4871, 0.4996, 0.6546], ["O", 0.8409, 0.4683, 0.6995], ["O", 0.3479, 0.0278, 0.9135], ["O", 0.6834, 0.264, 0.7402], ["Al", 0.2937, 0.8364, 0.6832], ["Al", 0.1609, 0.7772, 0.8402], ["O", 0.6734, 0.8138, 0.6599], ["O", 0.461, 0.2052, 0.8595], ["Ga", 0.4368, 0.8118, 0.7425], ["O", 0.9982, 0.0089, 0.6547], ["O", 0.8321, 0.8606, 0.7565], ["O", 0.1531, 0.6129, 0.8195], ["O", 0.4825, 0.2914, 0.7043], ["O", 0.0042, 0.5173, 0.9615], ["O", 0.1678, 0.9424, 0.8607], ["Ga", 0.1757, 0.5411, 0.9301], ["Al", 0.5791, 0.1311, 0.7649], ["O", 0.9904, 0.63, 0.8544], ["Al", 0.0073, 0.7064, 0.9333], ["Al", 0.0312, 0.1753, 0.9384], ["Al", 0.5026, 0.6685, 0.9403], ["O", 0.855, 0.6931, 0.6547], ["O", 0.3463, 0.193, 0.6545], ["Ga", 0.4749, 0.6805, 0.6784], ["Al", 0.9844, 0.017, 0.741], ["Al", 0.8265, 0.5189, 0.8744], ["O", 0.785, 0.0594, 0.7975], ["Al", 0.8432, 0.7044, 0.7431], ["O", 0.8764, 0.5295, 0.9127], ["O", 0.9951, 0.51, 0.6554], ["O", 0.0344, 0.3272, 0.7037], ["O", 0.1648, 0.3397, 0.8092], ["O", 0.9171, 0.0171, 0.7041]]}, "structure_after_r2scan": {"lattice_angstrom": [[9.228, 5.328, 0.0], [-9.228, 5.328, 0.0], [0.0, 0.0, 44.262]], "sites_fractional": [["Si", 0.0009, 0.5013, 0.6186], ["Si", 0.1648, 0.8312, 0.6191], ["Si", 0.0022, 0.0006, 0.6177], ["Si", 0.1703, 0.3321, 0.6191], ["Si", 0.3306, 0.6653, 0.6179], ["Si", 0.3334, 0.1691, 0.6177], ["Si", 0.4995, 0.4986, 0.6182], ["Si", 0.668, 0.8297, 0.621], ["Si", 0.4972, 0.9973, 0.6194], ["Si", 0.6616, 0.3257, 0.6206], ["Si", 0.8356, 0.6673, 0.6183], ["Si", 0.8384, 0.1711, 0.6211], ["C", 0.1658, 0.6664, 0.6042], ["C", 0.3318, 0.9996, 0.605], ["C", 0.1667, 0.1661, 0.604], ["C", 0.3331, 0.4995, 0.6045], ["C", 0.5021, 0.8323, 0.6061], ["C", 0.5013, 0.3336, 0.6043], ["C", 0.6675, 0.666, 0.6053], ["C", 0.8324, 0.0001, 0.6067], ["C", 0.6683, 0.1635, 0.606], ["C", 0.8304, 0.4965, 0.6059], ["C", 0.001, 0.8339, 0.6042], ["C", 0.0033, 0.3346, 0.6056], ["Si", 0.1663, 0.6665, 0.5619], ["Si", 0.3327, 0.9998, 0.5623], ["Si", 0.1667, 0.1664, 0.5618], ["Si", 0.3327, 0.4995, 0.5621], ["Si", 0.5012, 0.8335, 0.5627], ["Si", 0.5007, 0.3336, 0.5621], ["Si", 0.6667, 0.6667, 0.5624], ["Si", 0.8321, 0.9998, 0.5629], ["Si", 0.6673, 0.166, 0.5629], ["Si", 0.832, 0.4988, 0.5627], ["Si", 0.0007, 0.8336, 0.5619], ["Si", 0.0007, 0.3336, 0.5626], ["C", 0.1667, 0.5, 0.5481], ["C", 0.3333, 0.8333, 0.5481], ["C", 0.1667, 1.0, 0.5481], ["C", 0.3333, 0.3333, 0.5481], ["C", 0.5, 0.6667, 0.5481], ["C", 0.5, 0.1667, 0.5481], ["C", 0.6667, 0.5, 0.5481], ["C", 0.8333, 0.8333, 0.5481], ["C", 0.6667, 1.0, 0.5481], ["C", 0.8333, 0.3333, 0.5481], ["C", 0.0, 0.6667, 0.5481], ["C", 0.0, 0.1667, 0.5481], ["Si", 0.1667, 0.5, 0.5054], ["Si", 0.3333, 0.8333, 0.5054], ["Si", 0.1667, 1.0, 0.5054], ["Si", 0.3333, 0.3333, 0.5054], ["Si", 0.5, 0.6667, 0.5054], ["Si", 0.5, 0.1667, 0.5054], ["Si", 0.6667, 0.5, 0.5054], ["Si", 0.8333, 0.8333, 0.5054], ["Si", 0.6667, 1.0, 0.5054], ["Si", 0.8333, 0.3333, 0.5054], ["Si", 0.0, 0.6667, 0.5054], ["Si", 0.0, 0.1667, 0.5054], ["C", 0.1667, 0.6667, 0.4911], ["C", 0.3333, 0.0, 0.4911], ["C", 0.1667, 0.1667, 0.4911], ["C", 0.3333, 0.5, 0.4911], ["C", 0.5, 0.8333, 0.4911], ["C", 0.5, 0.3333, 0.4911], ["C", 0.6667, 0.6667, 0.4911], ["C", 0.8333, 0.0, 0.4911], ["C", 0.6667, 0.1667, 0.4911], ["C", 0.8333, 0.5, 0.4911], ["C", 0.0, 0.8333, 0.4911], ["C", 0.0, 0.3333, 0.4911], ["Si", 0.1667, 0.6667, 0.4485], ["Si", 0.3333, 0.0, 0.4485], ["Si", 0.1667, 0.1667, 0.4485], ["Si", 0.3333, 0.5, 0.4485], ["Si", 0.5, 0.8333, 0.4485], ["Si", 0.5, 0.3333, 0.4485], ["Si", 0.6667, 0.6667, 0.4485], ["Si", 0.8333, 0.0, 0.4485], ["Si", 0.6667, 0.1667, 0.4485], ["Si", 0.8333, 0.5, 0.4485], ["Si", 0.0, 0.8333, 0.4485], ["Si", 0.0, 0.3333, 0.4485], ["C", 1.0, 0.5, 0.4344], ["C", 0.1667, 0.8333, 0.4344], ["C", 0.0, 0.0, 0.4344], ["C", 0.1667, 0.3333, 0.4344], ["C", 0.3333, 0.6667, 0.4344], ["C", 0.3333, 0.1667, 0.4344], ["C", 0.5, 0.5, 0.4344], ["C", 0.6667, 0.8333, 0.4344], ["C", 0.5, 1.0, 0.4344], ["C", 0.6667, 0.3333, 0.4344], ["C", 0.8333, 0.6667, 0.4344], ["C", 0.8333, 0.1667, 0.4344], ["Si", 1.0, 0.5, 0.3916], ["Si", 0.1667, 0.8333, 0.3916], ["Si", 0.0, 0.0, 0.3916], ["Si", 0.1667, 0.3333, 0.3916], ["Si", 0.3333, 0.6667, 0.3916], ["Si", 0.3333, 0.1667, 0.3916], ["Si", 0.5, 0.5, 0.3916], ["Si", 0.6667, 0.8333, 0.3916], ["Si", 0.5, 1.0, 0.3916], ["Si", 0.6667, 0.3333, 0.3916], ["Si", 0.8333, 0.6667, 0.3916], ["Si", 0.8333, 0.1667, 0.3916], ["C", 0.1667, 0.6667, 0.3773], ["C", 0.3333, 0.0, 0.3773], ["C", 0.1667, 0.1667, 0.3773], ["C", 0.3333, 0.5, 0.3773], ["C", 0.5, 0.8333, 0.3773], ["C", 0.5, 0.3333, 0.3773], ["C", 0.6667, 0.6667, 0.3773], ["C", 0.8333, 0.0, 0.3773], ["C", 0.6667, 0.1667, 0.3773], ["C", 0.8333, 0.5, 0.3773], ["C", 0.0, 0.8333, 0.3773], ["C", 0.0, 0.3333, 0.3773], ["H", 0.1667, 0.6667, 0.3532], ["H", 0.3333, 0.0, 0.3532], ["H", 0.1667, 0.1667, 0.3532], ["H", 0.3333, 0.5, 0.3532], ["H", 0.5, 0.8333, 0.3532], ["H", 0.5, 0.3333, 0.3532], ["H", 0.6667, 0.6667, 0.3532], ["H", 0.8333, 0.0, 0.3532], ["H", 0.6667, 0.1667, 0.3532], ["H", 0.8333, 0.5, 0.3532], ["H", 0.0, 0.8333, 0.3532], ["H", 0.0, 0.3333, 0.3532], ["Si", 0.0003, 0.5023, 0.9997], ["Si", 0.167, 0.8363, 0.0003], ["Si", 0.9962, 0.0015, 0.0003], ["Si", 0.1647, 0.3318, 0.9996], ["Si", 0.3331, 0.6676, 0.0004], ["Si", 0.334, 0.1675, 0.0008], ["Si", 0.4992, 0.5035, 0.9986], ["Si", 0.6662, 0.8337, 0.0014], ["Si", 0.4981, 0.0011, 0.0011], ["Si", 0.6716, 0.3347, 0.998], ["Si", 0.8361, 0.669, 0.0002], ["Si", 0.8268, 0.1621, 0.9998], ["C", 0.1667, 0.6679, 0.0139], ["C", 0.3328, 0.9997, 0.0149], ["C", 0.165, 0.1664, 0.0142], ["C", 0.3307, 0.4996, 0.0139], ["C", 0.4993, 0.8338, 0.0144], ["C", 0.5034, 0.3371, 0.0126], ["C", 0.6682, 0.6675, 0.0141], ["C", 0.8312, 0.0002, 0.0151], ["C", 0.6644, 0.1663, 0.0143], ["C", 0.8347, 0.5024, 0.0137], ["C", 0.0009, 0.8365, 0.014], ["C", 0.9964, 0.3323, 0.013], ["Si", 0.1666, 0.6665, 0.0567], ["Si", 0.3331, 0.9996, 0.0571], ["Si", 0.166, 0.1664, 0.0567], ["Si", 0.3326, 0.4995, 0.0565], ["Si", 0.4998, 0.8332, 0.057], ["Si", 0.5014, 0.3346, 0.0559], ["Si", 0.6671, 0.6664, 0.0567], ["Si", 0.8329, 0.0001, 0.0572], ["Si", 0.6661, 0.1666, 0.0567], ["Si", 0.8333, 0.5003, 0.0565], ["Si", 0.0004, 0.8342, 0.0568], ["Si", 0.999, 0.333, 0.0563], ["C", 0.1667, 0.5, 0.071], ["C", 0.3333, 0.8333, 0.071], ["C", 0.1667, 1.0, 0.071], ["C", 0.3333, 0.3333, 0.071], ["C", 0.5, 0.6667, 0.071], ["C", 0.5, 0.1667, 0.071], ["C", 0.6667, 0.5, 0.071], ["C", 0.8333, 0.8333, 0.071], ["C", 0.6667, 1.0, 0.071], ["C", 0.8333, 0.3333, 0.071], ["C", 0.0, 0.6667, 0.071], ["C", 0.0, 0.1667, 0.071], ["Si", 0.1667, 0.5, 0.1138], ["Si", 0.3333, 0.8333, 0.1138], ["Si", 0.1667, 1.0, 0.1138], ["Si", 0.3333, 0.3333, 0.1138], ["Si", 0.5, 0.6667, 0.1138], ["Si", 0.5, 0.1667, 0.1138], ["Si", 0.6667, 0.5, 0.1138], ["Si", 0.8333, 0.8333, 0.1138], ["Si", 0.6667, 1.0, 0.1138], ["Si", 0.8333, 0.3333, 0.1138], ["Si", 0.0, 0.6667, 0.1138], ["Si", 0.0, 0.1667, 0.1138], ["C", 0.1667, 0.6667, 0.128], ["C", 0.3333, 0.0, 0.128], ["C", 0.1667, 0.1667, 0.128], ["C", 0.3333, 0.5, 0.128], ["C", 0.5, 0.8333, 0.128], ["C", 0.5, 0.3333, 0.128], ["C", 0.6667, 0.6667, 0.128], ["C", 0.8333, 0.0, 0.128], ["C", 0.6667, 0.1667, 0.128], ["C", 0.8333, 0.5, 0.128], ["C", 0.0, 0.8333, 0.128], ["C", 0.0, 0.3333, 0.128], ["Si", 0.1667, 0.6667, 0.1707], ["Si", 0.3333, 0.0, 0.1707], ["Si", 0.1667, 0.1667, 0.1707], ["Si", 0.3333, 0.5, 0.1707], ["Si", 0.5, 0.8333, 0.1707], ["Si", 0.5, 0.3333, 0.1707], ["Si", 0.6667, 0.6667, 0.1707], ["Si", 0.8333, 0.0, 0.1707], ["Si", 0.6667, 0.1667, 0.1707], ["Si", 0.8333, 0.5, 0.1707], ["Si", 0.0, 0.8333, 0.1707], ["Si", 0.0, 0.3333, 0.1707], ["C", 1.0, 0.5, 0.1848], ["C", 0.1667, 0.8333, 0.1848], ["C", 0.0, 0.0, 0.1848], ["C", 0.1667, 0.3333, 0.1848], ["C", 0.3333, 0.6667, 0.1848], ["C", 0.3333, 0.1667, 0.1848], ["C", 0.5, 0.5, 0.1848], ["C", 0.6667, 0.8333, 0.1848], ["C", 0.5, 1.0, 0.1848], ["C", 0.6667, 0.3333, 0.1848], ["C", 0.8333, 0.6667, 0.1848], ["C", 0.8333, 0.1667, 0.1848], ["Si", 1.0, 0.5, 0.2275], ["Si", 0.1667, 0.8333, 0.2275], ["Si", 0.0, 0.0, 0.2275], ["Si", 0.1667, 0.3333, 0.2275], ["Si", 0.3333, 0.6667, 0.2275], ["Si", 0.3333, 0.1667, 0.2275], ["Si", 0.5, 0.5, 0.2275], ["Si", 0.6667, 0.8333, 0.2275], ["Si", 0.5, 1.0, 0.2275], ["Si", 0.6667, 0.3333, 0.2275], ["Si", 0.8333, 0.6667, 0.2275], ["Si", 0.8333, 0.1667, 0.2275], ["C", 0.1667, 0.6667, 0.2418], ["C", 0.3333, 0.0, 0.2418], ["C", 0.1667, 0.1667, 0.2418], ["C", 0.3333, 0.5, 0.2418], ["C", 0.5, 0.8333, 0.2418], ["C", 0.5, 0.3333, 0.2418], ["C", 0.6667, 0.6667, 0.2418], ["C", 0.8333, 0.0, 0.2418], ["C", 0.6667, 0.1667, 0.2418], ["C", 0.8333, 0.5, 0.2418], ["C", 0.0, 0.8333, 0.2418], ["C", 0.0, 0.3333, 0.2418], ["H", 0.1667, 0.6667, 0.266], ["H", 0.3333, 0.0, 0.266], ["H", 0.1667, 0.1667, 0.266], ["H", 0.3333, 0.5, 0.266], ["H", 0.5, 0.8333, 0.266], ["H", 0.5, 0.3333, 0.266], ["H", 0.6667, 0.6667, 0.266], ["H", 0.8333, 0.0, 0.266], ["H", 0.6667, 0.1667, 0.266], ["H", 0.8333, 0.5, 0.266], ["H", 0.0, 0.8333, 0.266], ["H", 0.0, 0.3333, 0.266], ["O", 0.1759, 0.7052, 0.9184], ["O", 0.4044, 0.5134, 0.705], ["O", 0.4333, 0.8, 0.7021], ["O", 0.3289, 0.672, 0.6549], ["Al", 0.355, 0.3459, 0.6796], ["O", 0.4571, 0.3282, 0.9128], ["O", 0.3729, 0.4154, 0.8549], ["O", 0.6796, 0.7865, 0.8116], ["Al", 0.6869, 0.8709, 0.7759], ["O", 0.4724, 0.9934, 0.6561], ["O", 0.3586, 0.5991, 0.9101], ["O", 0.3451, 0.8373, 0.862], ["O", 0.6671, 0.8314, 0.9638], ["O", 0.3968, 0.0839, 0.759], ["Al", 0.3271, 0.1697, 0.9279], ["Al", 0.4923, 0.5337, 0.7406], ["Al", 0.6724, 0.3864, 0.72], ["Al", 0.472, 0.1486, 0.6745], ["Al", 0.1049, 0.6313, 0.7428], ["Al", 0.0192, 0.9962, 0.8909], ["Al", 0.3106, 0.1212, 0.7254], ["O", 0.9628, 0.8312, 0.915], ["Al", 0.972, 0.6503, 0.6819], ["O", 0.3397, 0.0082, 0.6998], ["Al", 0.0326, 0.1709, 0.6812], ["O", 0.3843, 0.559, 0.8002], ["O", 0.8568, 0.8696, 0.8639], ["O", 0.8007, 0.3544, 0.8524], ["Ga", 0.5291, 0.609, 0.8275], ["O", 0.6058, 0.1729, 0.8047], ["Al", 0.8633, 0.8543, 0.6785], ["O", 0.3361, 0.3762, 0.7559], ["O", 0.3008, 0.1788, 0.8083], ["Al", 0.918, 0.3605, 0.6826], ["O", 0.7373, 0.2005, 0.9112], ["Al", 0.7631, 0.1975, 0.8252], ["O", 0.4971, 0.5291, 0.9629], ["O", 0.968, 0.9993, 0.963], ["O", 0.6631, 0.537, 0.7374], ["Al", 0.2042, 0.5122, 0.7949], ["O", 0.5412, 0.7099, 0.7526], ["O", 0.9915, 0.0266, 0.8113], ["Al", 0.2293, 0.9244, 0.7704], ["O", 0.5838, 0.9593, 0.7615], ["O", 0.3324, 0.1556, 0.9655], ["Al", 0.8458, 0.3658, 0.9365], ["O", 0.3417, 0.6782, 0.9623], ["O", 0.2104, 0.2193, 0.707], ["O", 0.141, 0.9909, 0.7453], ["O", 0.5342, 0.4331, 0.8081], ["O", 0.8708, 0.1974, 0.6589], ["O", 0.9318, 0.3216, 0.8072], ["Al", 0.146, 0.0306, 0.8286], ["Al", 0.9924, 0.4569, 0.8388], ["O", 0.6726, 0.5365, 0.8701], ["Al", 0.3492, 0.0051, 0.8749], ["O", 0.9652, 0.6495, 0.7576], ["O", 0.6714, 0.7257, 0.9179], ["O", 0.8575, 0.6907, 0.9627], ["Al", 0.6478, 0.0501, 0.9369], ["Al", 0.4874, 0.3718, 0.8766], ["O", 0.0489, 0.3567, 0.8636], ["O", 0.1538, 0.1326, 0.9173], ["O", 0.1322, 0.6845, 0.7042], ["O", 0.4938, 0.9945, 0.9631], ["Al", 0.345, 0.3616, 0.7965], ["Ga", 0.4942, 0.2458, 0.8195], ["O", 0.1701, 0.8334, 0.9628], ["O", 0.1714, 0.8842, 0.8078], ["Al", 0.818, 0.9525, 0.8323], ["O", 0.2661, 0.7829, 0.7586], ["Al", 0.705, 0.7191, 0.8803], ["O", 0.8107, 0.1441, 0.9623], ["Al", 0.8284, 0.826, 0.9428], ["Al", 0.4297, 0.7564, 0.8854], ["O", 0.1184, 0.1325, 0.8598], ["Al", 0.885, 0.2085, 0.8878], ["Al", 0.1818, 0.314, 0.8529], ["O", 0.7943, 0.0945, 0.8533], ["O", 0.9064, 0.756, 0.7057], ["Al", 0.158, 0.3374, 0.7351], ["O", 0.0324, 0.1809, 0.757], ["O", 0.9049, 0.0702, 0.9078], ["O", 0.1533, 0.3214, 0.9628], ["O", 0.7033, 0.333, 0.9623], ["O", 0.5486, 0.7159, 0.8634], ["O", 0.6384, 0.2914, 0.6569], ["O", 0.5083, 0.885, 0.9159], ["Al", 0.9815, 0.1822, 0.7954], ["O", 0.1532, 0.4939, 0.7554], ["O", 0.1554, 0.8131, 0.656], ["Al", 0.3291, 0.8671, 0.9382], ["O", 0.0075, 0.3462, 0.9207], ["O", 0.1805, 0.3144, 0.6562], ["O", 0.4851, 0.4965, 0.6552], ["O", 0.8427, 0.4633, 0.6999], ["O", 0.3442, 0.0158, 0.914], ["O", 0.6818, 0.2557, 0.7402], ["Al", 0.2964, 0.8312, 0.683], ["Al", 0.1612, 0.7665, 0.8403], ["O", 0.6736, 0.8103, 0.6601], ["O", 0.4619, 0.194, 0.86], ["Ga", 0.4374, 0.8033, 0.7427], ["O", 0.998, 0.005, 0.6551], ["O", 0.8325, 0.8522, 0.7568], ["O", 0.1553, 0.6024, 0.8204], ["O", 0.4814, 0.2852, 0.7047], ["O", 0.0035, 0.5122, 0.9618], ["O", 0.1699, 0.9314, 0.8605], ["Ga", 0.1752, 0.5324, 0.931], ["Al", 0.5788, 0.1224, 0.765], ["O", 0.9903, 0.6197, 0.8546], ["Al", 0.0071, 0.6993, 0.934], ["Al", 0.0323, 0.1741, 0.9386], ["Al", 0.5046, 0.6685, 0.9408], ["O", 0.8555, 0.6894, 0.6551], ["O", 0.3453, 0.189, 0.6549], ["Ga", 0.4733, 0.673, 0.6784], ["Al", 0.9841, 0.0083, 0.741], ["Al", 0.8271, 0.5095, 0.8748], ["O", 0.7857, 0.0507, 0.7978], ["Al", 0.8439, 0.6962, 0.7432], ["O", 0.8763, 0.5224, 0.9131], ["O", 0.996, 0.5068, 0.6558], ["O", 0.0343, 0.3206, 0.7043], ["O", 0.1655, 0.329, 0.8097], ["O", 0.9164, 0.011, 0.7044]]}, "definitions": "The barrier for holes is the channel's valence edge less the insulator's, and that for electrons is the insulator's conduction edge less the channel's. By our own rule, the glass's valence edge passes over one filled level for every 20 anions, which in oxides usually puts it 0.2 to 0.7 eV under the highest, and with nitrogen can put it further. Its conduction edge passes over up to as many empty levels that are spread over fewer than ten atoms.", "notes_on_the_results": {"known_limit": "Against 12 measured cases on GaN and SiC, ten of this method's conduction edges were within about 0.8 eV, as often high as low. MgO's was about 3 eV too low, and that of an oxide of Al and Ti 1.5 eV too high. So a change in the barrier for electrons between insulators was no better than predicting none. "}, "run_times": ["r²SCAN and HSE06 on the channel's crystal (8 atoms): 8 s on 16 vCPUs (Intel Xeon).", "melt, quench and vibrations of the glass with PET-MAD, 6 runs (125 atoms): 2,882 to 3,469 s each on 4 vCPUs (AMD EPYC).", "r²SCAN relaxation of the glass in the DFT code, 6 runs (125 atoms): 82 to 259 s each on 16 vCPUs (AMD EPYC).", "levels of the glass in the DFT code, once with HSE06 and twice with dielectric-dependent PBE0, 6 runs (125 atoms): 186 to 327 s each on 16 vCPUs (AMD EPYC).", "melt and quench of the insulator on the channel with PET-MAD, 10 runs (295 atoms): 742 to 1,776 s each on 16 vCPUs (AMD EPYC, Intel Xeon).", "r²SCAN relaxation of the stack in the DFT code, 10 runs (391 atoms): 136 to 363 s each on 16 vCPUs (AMD EPYC, Intel Xeon)."]}